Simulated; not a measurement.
{"formula": "CaTaO2N", "space_group": "I4/mcm", "property": "spin–orbit splittings at the band edges", "method": {"name": "r²SCAN with spin–orbit coupling", "program": "dft", "known_error": "In our tests on 11 semiconductors with no atom heavier than tellurium, r²SCAN's split-off energies were typically 5% under the measured ones (in Carrier and Wei, arXiv:cond-mat/0403409), while its gaps are usually too narrow, and its spin splittings have had only one test against measurement (Sakano et al., arXiv:1205.3005)."}, "notes": ["The bands, and so the gap, were made self-consistent with spin–orbit coupling, with no atom moved.", "The crystal has an inversion, which with time reversal keeps every level twofold, so no band's spins are split.", "Coordinates of k are in the reciprocal axes of the conventional cell.", "The remaining notes are on the crystal's structure and ground state.", "The gap in r²SCAN is typically 20 to 30% too narrow, by our tests."], "caution": "The crystal's structure or ground state is in some doubt; see the notes after the results.", "values": {"r²SCAN_gap_without_the_coupling_eV": 1.54, "r²SCAN_gap_with_the_coupling_eV": 1.52, "valence_top_at": "Γ", "conduction_bottom_at": "near k = (0.39, 0.39, 0)", "valence_spin_splitting_meV": 0, "valence_spin_splitting_coefficient_α_eV_Å": 0, "conduction_spin_splitting_meV": 0, "conduction_spin_splitting_coefficient_α_eV_Å": 0}, "measured": ["Measured on CaTaO2N (orthorhombic perovskite, Pnma): band gap 2.47 eV (powder, UV-vis diffuse reflectance).", "Measured on CaTaO2N (orthorhombic perovskite, Pnma): band gap 2.4 eV (powder, diffuse reflectance).", "Measured on CaTaO2N (Pnma): optical gap 2.48 eV (powder, 298 K, approximate absorption onset, UV-Vis reflectance)."], "structure": {"cell": {"a": 5.458, "c": 8.15}, "sites": [["Ca", "4b", 0, 0.5, 0.25], ["Ta", "4c", 0, 0, 0], ["O", "8h", 0.1775, 0.6775, 0], ["N", "4a", 0, 0, 0.25]], "relaxed_in": "r²SCAN", "starting_structure": "a calculated one from the Open Quantum Materials Database"}, "ground_state": {"method": "r²SCAN", "program": "dft", "energy_above_hull_meV_per_atom": 42, "magnetic_order": "none"}, "notes_on_the_results": {"notes": ["Without the coupling, neither edge is a threefold level that lies clear of the other bands, so no split-off energy is given.", "The remaining notes are on the crystal's structure and ground state.", "Another structure of this formula, one from the Materials Project in space group Pmc2_1, lies 41 meV per atom below the crystal."]}, "run_times": {"this_property": ["r²SCAN+SOC single point with band energies (10 atoms, 75 k-points, with a search for the band edges over many further k-points): 9 s on 16 vCPUs (AMD EPYC)."]}}